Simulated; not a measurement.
{"formula": "Tb3Cu3Sb4", "space_group": "I-43d", "property": "point defect", "of": {"defect": "Sb vacancy"}, "method": {"name": "HSE06 supercell at one k-point, with the atoms held where r²SCAN left them after a search in PBEsol, and corrected for its size", "program": "VASP 6.6.1, with our DFT code for the band gap and the permittivities, and pydefect 0.10.1 for the correction", "known_error": "Seven anion vacancies' levels were 0.5 eV from measured ones on average."}, "notes": ["Charges from +3 to −3 were calculated, in a supercell of 60 atoms whose images lie 9.6 Å apart. There, at one mean-value k-point, away from Γ, VASP relaxed 20 defect structures with PBEsol, and then, with r²SCAN, the best at each charge that the defect held. A relaxation stops, often at its first step in the second functional, once it is predicted to gain under 4 meV more in the first or 8 meV in the second, and that gain is counted. One that runs out of steps may have up to 50 meV left. The size correction (after Kumagai and Oba) uses a static permittivity of 27, from our DFT code's perturbation theory with r²SCAN. That functional gives this crystal a direct gap of only 0.46 eV, so the permittivity is a rough one, from a coarse k-mesh that avoids the points of high symmetry.", "The remaining notes are on the crystal's structure and ground state.", "Tb is calculated as trivalent, with its 4f electrons held in the core, so their moment and levels are left out. Its PAW file is pslibrary's, regenerated with an added f projector that was set by agreement with VASP.", "With spin–orbit coupling a gap in r²SCAN is usually too narrow, so it needn't be nearer the real one than the gap without.", "The ground state's values with spin–orbit coupling are our DFT code's without it, plus the changes that VASP finds in r²SCAN, since our DFT code can't add it with our PAW files that hold 4f electrons in the core."], "caution": "Some of these results are doubtful; see the notes after them.", "structure": {"cell": {"a": 9.564}, "sites": [["Tb", "12a", 0.375, 0, 0.25], ["Cu", "12b", 0.875, 0, 0.25], ["Sb", "16c", 0.0787, 0.0787, 0.0787]], "relaxed_in": "r²SCAN", "starting_structure": "a calculated one from the Materials Project"}, "values": {"host_band_gap_eV": 0.58}, "ground_state": {"method": "r²SCAN", "program": "our DFT code", "energy_above_hull_meV_per_atom": 0, "magnetic_order_without_4f_moments": "none"}, "notes_on_the_results": {"notes": ["VASP then ran HSE06 on six of the defect's structures and on the perfect cell, with the atoms held. Those are the states that were stable in r²SCAN or might become so, and the hybrid hasn't tested any other charge. The valence-band top is the perfect cell's highest level, moved by r²SCAN's step from its k-point to the true top, and the gap of 0.6 eV is HSE06's by our DFT code. These values leave out spin–orbit coupling, which narrows the ground state's gap by 0.10 eV. The 4f electrons of Tb are held in the core, so any band edge, level or trapping that they would bring is left out.", "At a charge of +1 it was run only without spin, between two states that have spin. So a lower state there may have been missed, and the level that skips it isn't settled.", "A carrier is widely spread in the hybrid. In so small a cell its exchange with itself and the size correction then make its level too deep, so that isn't settled. In our tests such acceptors came out 0.15 to 0.35 eV deeper than measured.", "As the Fermi level rises through the gap, the defect's charge seems to go from +2 to 0, then −1. (+2/0) isn't settled, and came out 0.08 eV above the valence-band top and 0.50 eV below the conduction-band bottom. It takes more than one electron at once, but there the charge +1 lies 0.05 eV higher, so near that a negative U isn't shown. (0/−1) isn't settled, and came out 0.48 eV above the valence-band top and 0.10 eV below the conduction-band bottom.", "Counting from the valence-band top, the study from r²SCAN's energies, in the same gap, has (+1/0) at 0.05 eV; (0/−1) at 0.28 eV.", "At a charge of +2, with one unpaired electron and 43% of the atoms' spin on four Tb, its 3 nearest Cu (at first 2.65 Å away) move about 0.1 Å outwards. At a charge of 0, with one unpaired electron, one Cu atom nearby moves 2.9 Å, into the empty site, and then has 2 Cu at 2.45 to 2.49 Å and 5 Tb at 2.90 to 3.47 Å. At a charge of −1, one Cu atom nearby moves 2.9 Å, into the empty site, and then has 2 Cu at 2.44 to 2.48 Å and 5 Tb at 2.83 to 3.41 Å.", "At a charge of +2 a carrier has a wide orbital, which in so small a cell gains up to 0.10 eV too much by exchange with itself, so it may be bound that much less.", "That near the valence-band top, and at so high a charge, (+2/0) may not lie in the gap at all, given the error of the correction for the cell's size.", "At a charge of 0 and −1 it has in effect become Cu on Sb's site beside a vacancy of Cu. No barrier to that change was calculated, so a plain vacancy may persist, with other levels. Only the nearest neighbours are listed, so longer bonds may be left out.", "The remaining notes are on the crystal's structure and ground state.", "The ground state's band edges weren't searched for again with spin–orbit coupling, so its gap with that may be too wide.", "Without spin–orbit coupling, a narrow gap in r²SCAN of a compound of Sb, Te, Hg or Tl can be too wide as well as too narrow."]}, "run_times": {"this_property": ["Our DFT code, r²SCAN single point (20 atoms, 3×3×3 k-mesh): 27 s on 4 vCPUs (Intel Xeon).", "Our DFT code, HSE06 single point with band energies (20 atoms, 32 k-points, bands at 1 k-point): 5.8 min on 16 vCPUs (Intel Xeon).", "Our DFT code, r²SCAN single point with band energies (20 atoms, 4×4×4 k-mesh, bands at 4 k-points): 62 s on 4 vCPUs (Intel Xeon).", "Our DFT code, r²SCAN DFPT permittivity and Born charges with their ground state (20 atoms, 3×3×3 k-mesh): 4.4 min on 16 vCPUs (AMD EPYC).", "Our DFT code, r²SCAN DFPT Γ-point phonons with their ground state (20 atoms, 3×3×3 k-mesh): 13 min on 16 vCPUs (AMD EPYC).", "pydefect, finite-size charge corrections, 29 runs: 2 to 4 s each on 4 vCPUs, summing to 75 s.", "Its runs, timed or not, include those on the perfect crystal, and the semilocal search for the defect's structures."]}}